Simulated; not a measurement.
{"formula": "Rb3TeBr", "space_group": "Pnma", "property": "electric field gradients and quadrupole couplings", "method": {"name": "r²SCAN+rVV10", "program": "dft", "known_error": "In our tests on 74 crystals, 83 quadrupole couplings of various elements lay typically 10% from the measured ones, and within 25% four times in five, though small ones can be far off."}, "notes": ["The gradients are for atoms at rest. Vzz is the tensor's principal value of largest size. A coupling is the size of eQVzz/h, for the isotope's tabulated quadrupole moment Q (Stone, IAEA, INDC(NDS)-0833, 2021). A site's number counts its element's sites in the structure's order.", "Spin–orbit coupling is left out, which can move the gradients at and beside Te. In our tests it moved some heavy elements' by next to nothing, and Bi's in Bi₂Se₃ by over half.", "The remaining notes are on the crystal's structure and ground state.", "The gap in r²SCAN+rVV10 is typically 20 to 30% too narrow, by our tests.", "With spin–orbit coupling a gap in r²SCAN+rVV10 is usually too narrow, so it needn't be nearer the real one than the gap without."], "structure": {"cell": {"a": 8.612, "b": 5.627, "c": 17.061}, "sites": [["Rb", "4c", 0.0225, 0.25, 0.135], ["Rb", "4c", 0.1765, 0.25, 0.5205], ["Rb", "4c", 0.3206, 0.25, 0.7735], ["Te", "4c", 0.4312, 0.25, 0.1588], ["Br", "4c", 0.1064, 0.25, 0.9355]], "relaxed_in": "r²SCAN+rVV10", "starting_structure": "a calculated one from the Alexandria database"}, "values": {"sites": {"Rb1": {"Vzz_1e21_V_per_m2": -2.38, "asymmetry": 0.63, "isotope": "87Rb", "quadrupole_coupling_size_MHz": 7.67, "highest_NQR_line_MHz": 4.08}, "Rb2": {"Vzz_1e21_V_per_m2": 3.04, "asymmetry": 0.01, "isotope": "87Rb", "quadrupole_coupling_size_MHz": 9.8, "highest_NQR_line_MHz": 4.9}, "Rb3": {"Vzz_1e21_V_per_m2": 4.05, "asymmetry": 0.24, "isotope": "87Rb", "quadrupole_coupling_size_MHz": 13.1, "highest_NQR_line_MHz": 6.6}, "Te": {"Vzz_1e21_V_per_m2": -4.61, "asymmetry": 0.73}, "Br": {"Vzz_1e21_V_per_m2": 2.89, "asymmetry": 0.27, "Vzz_axis": "at 60° to its shortest bond (to Rb)", "isotope": "79Br", "quadrupole_coupling_size_MHz": 21.6, "highest_NQR_line_MHz": 10.9}}}, "ground_state": {"method": "r²SCAN+rVV10", "program": "dft", "energy_above_hull_meV_per_atom": 27, "magnetic_order": "none"}, "notes_on_the_results": {"notes": ["By Löwdin's projections, Br's p orbital along the axis of Vzz holds 1.92 electrons, and the two across it 1.93 each on average. These counts move charge from anions to cations, so they compare only between sites with like neighbours, and to about 0.03 electron. In our tests an imbalance of under 0.2 electron followed the gradient poorly."]}, "run_times": {"this_property": ["r²SCAN+rVV10 single point with electric field gradients (20 atoms, 60 k-points): 16 s on 16 vCPUs (Intel Xeon).", "r²SCAN+rVV10 single point (20 atoms, 60 k-points): 13 s on 16 vCPUs (AMD EPYC).", "Together these used 7.7 vCPU-minutes."]}}